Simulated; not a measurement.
{"series": "Core levels after a step on hydroxylated monoclinic HfO₂(-111), with 2.3 terminal OH and 2.3 bridging OH per nm²: ZrCp(NMe₂)₃ loses one NMe₂ after another, the first as it arrives from the gas", "what_changes": "the number of ligands already lost", "about": "These values are gathered from the members' own records, and the series may have further members that aren't given here. A pair of members is compared in the methods that have both. The methods disagree on it if two put it in opposite orders, each by more than any stated margin, and it's otherwise too close to tell if one is within that margin. Signs are counted likewise. A percentage is null where the mean size is within the margin. Agreement between methods doesn't show that they're right.", "quantities": [{"quantity": "Zr 3d5/2 binding energy from the clean face's vacuum level, in eV", "methods_and_checks": ["Plane-wave PAW DFT in VASP 6.6.1, as the difference of total energies with and without a core hole, corrected on a surface for the hole's periodic images. Each functional takes the same structure, which r²SCAN+rVV10 in our DFT code relaxed, mostly from a learned potential's proposal. Each element's binding energies are tied to one measured line, so the functionals' agreement on their size shows little, and it's their changes between members that test them. The runs have a frozen core, and on our test molecules r²SCAN's 2p shifts of Al, Si, P and S were on average 6 to 7% larger than all-electron PySCF's, by up to 0.6 eV, and some metals' were off by as large a share or more. A small shift whose initial- and final-state parts nearly cancel can be off by a larger one. A member with unlike atoms of an element gives the sort that its note names. Unless the quantity names an element, that atom can be of another element from one member to the next, as the one that binds comes first. Outside metals each face has its own zero, its vacuum level, so a change of binding energy between faces includes that of their potentials, and spectra wouldn't show it as it stands. Members can differ in their site and coverage, and their own records have the known errors."], "members": [{"member": "0", "note": "3d5/2 of Zr in C9H17N2Zr, bonded to 2 N and 5 C, and to 2 O of the surface; its sort is unchecked against measurements", "r²SCAN": 186.1, "HSE06": 186.07, "PBEsol": 185.81}, {"member": "1", "note": "3d5/2 of Zr in C7H11NZr, bonded to N and 5 C, and to 4 O of the surface; its sort is unchecked against measurements", "r²SCAN": 185.94, "HSE06": 185.88, "PBEsol": 185.66}], "agreement": {"margin": 0.1, "all methods": {"on_each_member's_sign": {"agree": 2, "disagree": 0}, "on_each_pair's_order": {"agree": 1, "disagree": 0}}, "HSE06 against r²SCAN": {"on_each_member's_sign": {"agree": 2, "disagree": 0}, "on_each_pair's_order": {"agree": 1, "disagree": 0}, "mean_difference": -0.045, "mean_absolute_difference_as_percent_of_the_mean_size": 0.0, "mean_absolute_difference_in_changes_between_members_as_percent_of_their_mean_size": 18.8}, "PBEsol against r²SCAN": {"on_each_member's_sign": {"agree": 2, "disagree": 0}, "on_each_pair's_order": {"agree": 1, "disagree": 0}, "mean_difference": -0.285, "mean_absolute_difference_as_percent_of_the_mean_size": 0.2, "mean_absolute_difference_in_changes_between_members_as_percent_of_their_mean_size": 6.2}}}, {"quantity": "N 1s binding energy from the clean face's vacuum level, in eV", "methods_and_checks": ["Plane-wave PAW DFT in VASP 6.6.1, as the difference of total energies with and without a core hole, corrected on a surface for the hole's periodic images. Each functional takes the same structure, which r²SCAN+rVV10 in our DFT code relaxed, mostly from a learned potential's proposal. Each element's binding energies are tied to one measured line, so the functionals' agreement on their size shows little, and it's their changes between members that test them. The runs have a frozen core, and on our test molecules r²SCAN's 2p shifts of Al, Si, P and S were on average 6 to 7% larger than all-electron PySCF's, by up to 0.6 eV, and some metals' were off by as large a share or more. A small shift whose initial- and final-state parts nearly cancel can be off by a larger one. A member with unlike atoms of an element gives the sort that its note names. Unless the quantity names an element, that atom can be of another element from one member to the next, as the one that binds comes first. Outside metals each face has its own zero, its vacuum level, so a change of binding energy between faces includes that of their potentials, and spectra wouldn't show it as it stands. Members can differ in their site and coverage, and their own records have the known errors."], "members": [{"member": "0", "note": "1s of N in C9H17N2Zr, bonded to 2 C and Zr, and to Hf of the surface; its sort is unchecked against measurements", "r²SCAN": 403.02, "HSE06": 403.12, "PBEsol": 403.18}, {"member": "1", "note": "1s of N in C7H11NZr, bonded to 2 C and Zr, and to Hf of the surface; its sort is unchecked against measurements", "r²SCAN": 403.01, "HSE06": 403.1, "PBEsol": 403.18}], "agreement": {"margin": 0.1, "all methods": {"on_each_member's_sign": {"agree": 2, "disagree": 0}, "on_each_pair's_order": {"agree": 0, "disagree": 0, "too_close_to_tell": 1}}, "HSE06 against r²SCAN": {"on_each_member's_sign": {"agree": 2, "disagree": 0}, "on_each_pair's_order": {"agree": 0, "disagree": 0, "too_close_to_tell": 1}, "mean_difference": 0.095, "mean_absolute_difference_as_percent_of_the_mean_size": 0.0, "mean_absolute_difference_in_changes_between_members_as_percent_of_their_mean_size": null}, "PBEsol against r²SCAN": {"on_each_member's_sign": {"agree": 2, "disagree": 0}, "on_each_pair's_order": {"agree": 0, "disagree": 0, "too_close_to_tell": 1}, "mean_difference": 0.165, "mean_absolute_difference_as_percent_of_the_mean_size": 0.0, "mean_absolute_difference_in_changes_between_members_as_percent_of_their_mean_size": null}}}, {"quantity": "C 1s binding energy from the clean face's vacuum level, in eV", "methods_and_checks": ["Plane-wave PAW DFT in VASP 6.6.1, as the difference of total energies with and without a core hole, corrected on a surface for the hole's periodic images. Each functional takes the same structure, which r²SCAN+rVV10 in our DFT code relaxed, mostly from a learned potential's proposal. Each element's binding energies are tied to one measured line, so the functionals' agreement on their size shows little, and it's their changes between members that test them. The runs have a frozen core, and on our test molecules r²SCAN's 2p shifts of Al, Si, P and S were on average 6 to 7% larger than all-electron PySCF's, by up to 0.6 eV, and some metals' were off by as large a share or more. A small shift whose initial- and final-state parts nearly cancel can be off by a larger one. A member with unlike atoms of an element gives the sort that its note names. Unless the quantity names an element, that atom can be of another element from one member to the next, as the one that binds comes first. Outside metals each face has its own zero, its vacuum level, so a change of binding energy between faces includes that of their potentials, and spectra wouldn't show it as it stands. Members can differ in their site and coverage, and their own records have the known errors."], "members": [{"member": "0", "note": "1s of C in C9H17N2Zr, bonded to 3 H and N; its sort is unchecked against measurements", "r²SCAN": 290.24, "HSE06": 290.29, "PBEsol": 290.18}, {"member": "1", "note": "1s of C in C7H11NZr, bonded to 3 H and N; its sort is unchecked against measurements", "r²SCAN": 290.34, "HSE06": 290.38, "PBEsol": 290.29}], "agreement": {"margin": 0.1, "all methods": {"on_each_member's_sign": {"agree": 2, "disagree": 0}, "on_each_pair's_order": {"agree": 0, "disagree": 0, "too_close_to_tell": 1}}, "HSE06 against r²SCAN": {"on_each_member's_sign": {"agree": 2, "disagree": 0}, "on_each_pair's_order": {"agree": 0, "disagree": 0, "too_close_to_tell": 1}, "mean_difference": 0.045, "mean_absolute_difference_as_percent_of_the_mean_size": 0.0, "mean_absolute_difference_in_changes_between_members_as_percent_of_their_mean_size": null}, "PBEsol against r²SCAN": {"on_each_member's_sign": {"agree": 2, "disagree": 0}, "on_each_pair's_order": {"agree": 0, "disagree": 0, "too_close_to_tell": 1}, "mean_difference": -0.055, "mean_absolute_difference_as_percent_of_the_mean_size": 0.0, "mean_absolute_difference_in_changes_between_members_as_percent_of_their_mean_size": null}}}, {"quantity": "shift from the substrate's own line, of a surface atom that the species has changed, in eV", "methods_and_checks": ["Plane-wave PAW DFT in VASP 6.6.1, as the difference of total energies with and without a core hole, corrected on a surface for the hole's periodic images. Each functional takes the same structure, which r²SCAN+rVV10 in our DFT code relaxed, mostly from a learned potential's proposal. Each element's binding energies are tied to one measured line, so the functionals' agreement on their size shows little, and it's their changes between members that test them. The runs have a frozen core, and on our test molecules r²SCAN's 2p shifts of Al, Si, P and S were on average 6 to 7% larger than all-electron PySCF's, by up to 0.6 eV, and some metals' were off by as large a share or more. A small shift whose initial- and final-state parts nearly cancel can be off by a larger one. A member with unlike atoms of an element gives the sort that its note names. Unless the quantity names an element, that atom can be of another element from one member to the next, as the one that binds comes first. Outside metals each face has its own zero, its vacuum level, so a change of binding energy between faces includes that of their potentials, and spectra wouldn't show it as it stands. Members can differ in their site and coverage, and their own records have the known errors."], "members": [{"member": "0", "note": "4f7/2 of surface Hf bonded to 6 O, and to N of the species; its sort is unchecked against measurements", "r²SCAN": 0.0, "HSE06": 0.02, "PBEsol": -0.01}, {"member": "1", "note": "1s of surface O bonded to Hf, and to Zr of the species; its sort is unchecked against measurements", "r²SCAN": -1.26, "HSE06": -1.31, "PBEsol": -1.22}], "agreement": {"margin": 0.1, "all methods": {"on_each_member's_sign": {"agree": 1, "disagree": 0, "too_close_to_tell": 1}, "on_each_pair's_order": {"agree": 1, "disagree": 0}}, "HSE06 against r²SCAN": {"on_each_member's_sign": {"agree": 1, "disagree": 0, "too_close_to_tell": 1}, "on_each_pair's_order": {"agree": 1, "disagree": 0}, "mean_difference": -0.015, "mean_absolute_difference_as_percent_of_the_mean_size": 5.6, "mean_absolute_difference_in_changes_between_members_as_percent_of_their_mean_size": 5.6}, "PBEsol against r²SCAN": {"on_each_member's_sign": {"agree": 1, "disagree": 0, "too_close_to_tell": 1}, "on_each_pair's_order": {"agree": 1, "disagree": 0}, "mean_difference": 0.015, "mean_absolute_difference_as_percent_of_the_mean_size": 4.0, "mean_absolute_difference_in_changes_between_members_as_percent_of_their_mean_size": 4.0}}}]}